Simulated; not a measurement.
{"formula": "HoH3", "space_group": "P-3c1", "property": "electric field gradients and quadrupole couplings", "method": {"name": "r²SCAN", "program": "our DFT code", "known_error": "In our tests on 74 crystals, 83 quadrupole couplings of various elements lay typically 10% from the measured ones, and within 25% four times in five, though small ones can be far off."}, "notes": ["The gradients are for atoms at rest. Vzz is the tensor's principal value of largest size. A coupling is the size of eQVzz/h, for the isotope's tabulated quadrupole moment Q (Stone, IAEA, INDC(NDS)-0833, 2021). A site's number counts its element's sites in the structure's order.", "In our tests on five metals of lanthanides with 4f in the core, each relaxed in both codes, our DFT code's and VASP's gradients at atoms other than the lanthanide and Pt differed by up to a quarter, and small ones and their asymmetries by more.", "Our tests had no ²H.", "Any hyperfine field from the 4f moments of Ho is left out.", "The remaining notes are on the crystal's structure and ground state.", "Ho is calculated as trivalent, with its 4f electrons held in the core, so their moment and levels are left out. Its PAW file is pslibrary's, regenerated with an added f projector that was set by agreement with VASP."], "caution": "Some of these results are doubtful; see the notes after them.", "structure": {"cell": {"a": 6.264, "c": 6.54}, "sites": [["Ho", "6f", 0.3373, 0, 0.25], ["H", "2a", 0, 0, 0.25], ["H", "4d", "1/3", "2/3", 0.1877], ["H", "12g", 0.0317, 0.3526, 0.9092]], "relaxed_in": "r²SCAN", "starting_structure": "a measured one, of the deuterated compound, from the Crystallography Open Database"}, "values": {"sites": {"Ho": {"Vzz_1e21_V_per_m2": null}, "H1": {"Vzz_1e21_V_per_m2": -0.62, "asymmetry": 0.0, "Vzz_axis": "along c", "isotope": "2H", "quadrupole_coupling_size_MHz": 0.043, "highest_NQR_line_MHz": 0.032}, "H2": {"Vzz_1e21_V_per_m2": -0.57, "asymmetry": 0.0, "Vzz_axis": "along c", "isotope": "2H", "quadrupole_coupling_size_MHz": 0.04, "highest_NQR_line_MHz": 0.03}, "H3": {"Vzz_1e21_V_per_m2": -0.22, "asymmetry": 0.84, "Vzz_axis": "at 68° to the line to its nearest atom, an H", "isotope": "2H", "quadrupole_coupling_size_MHz": 0.015, "highest_NQR_line_MHz": 0.015}}}, "ground_state": {"method": "r²SCAN", "program": "our DFT code", "energy_above_hull_meV_per_atom": 0, "magnetic_order_without_4f_moments": "none"}, "notes_on_the_results": {"notes": ["In 10²¹ V/m², Vzz comes out as +7.98 (asymmetry 0.14) at Ho. That isn't given as a value, since the 4f electrons are frozen as a round shell, which leaves out their own gradient.", "Where the asymmetry is near 1, Vzz's sign and axis say little.", "The remaining notes are on the crystal's structure and ground state.", "The ground state's bands, in r²SCAN, touch or overlap only slightly, and that functional can close a real gap."]}, "run_times": {"this_property": ["Our DFT code, r²SCAN single point with electric field gradients, 2 runs (24 atoms): 5 s (486 k-points) and 9 s (10×10×10 k-mesh) on 16 vCPUs (AMD EPYC)."]}}